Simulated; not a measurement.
{"formula": "Cd3Tl2Sb3", "space_group": "C2/m", "property": "surface energy and band edges", "of": {"face": "(2 0 -1)", "termination": "Tl, with Cd at 0.60 Å beneath it as cut"}, "method": {"name": "r²SCAN+rVV10 on a slab", "program": "dft"}, "notes": ["The slab is bare and stoichiometric. A learned potential (PET-OMat) chose its cut and starting positions, from which r²SCAN+rVV10 relaxed it, with its middle held.", "The values leave out spin–orbit coupling.", "The remaining notes are on the crystal's structure and ground state.", "The ground state's band edges weren't searched for again with spin–orbit coupling, so its gap with that may be too wide. The ground state's two gaps alone don't show whether spin–orbit coupling has inverted the bands.", "With spin–orbit coupling a gap in r²SCAN+rVV10 is usually too narrow, unless the bands are inverted, so it needn't be nearer the real one than the gap without."], "caution": "Some of these results are doubtful; see the notes after them.", "structure": {"cell": {"a": 17.326, "b": 4.898, "c": 11.945, "beta": 112.95}, "sites": [["Cd", "4i", 0.0542, 0, 0.2746], ["Cd", "4i", 0.366, 0, 0.3383], ["Cd", "4i", 0.3948, 0, 0.9283], ["Tl", "4i", 0.1791, 0, 0.891], ["Tl", "4i", 0.3111, 0, 0.6077], ["Sb", "4i", 0.0876, 0, 0.5299], ["Sb", "4i", 0.19, 0, 0.1862], ["Sb", "4i", 0.4661, 0, 0.186]], "relaxed_in": "r²SCAN+rVV10", "starting_structure": "a calculated one from the Materials Project", "slab": {"atoms": 48, "thickness_A": 24.4, "surface_cell": {"a": 4.9, "b": 11.96, "gamma": 78.2}}}, "values": {"surface_energy_J_per_m2": null, "ionisation_energy_eV": null, "electron_affinity_eV": null}, "ground_state": {"method": "r²SCAN+rVV10", "program": "dft", "energy_above_hull_meV_per_atom": 0, "magnetic_order": "none"}, "notes_on_the_results": {"notes": ["More than 3.5 Å below the face, neighbouring atoms move 0.5 Å against each other as the slab relaxes, so it may no longer be a piece of this crystal. So its figures are unreliable, and none is given as a value.", "The cut breaks 7.0 Tl–Sb (3.69 Å), 3.5 Cd–Sb (2.96 Å) and 1.7 Sb–Sb (2.83 Å) bonds per nm², besides 10.5 Cd–Tl (3.53 to 3.59 Å) and 3.5 Tl–Tl (3.72 Å) contacts, for the two new faces together.", "The remaining notes are on the crystal's structure and ground state.", "In r²SCAN+rVV10, a gap as narrow as this crystal's is often half the real one, or less."], "on_the_method": {"known_error": "None applies, since it gives no value."}}, "run_times": {"this_property": ["The learned potential PET-OMat, first guess at the structure, which DFT may not use (16 atoms): 7 s on 4 vCPUs (AMD EPYC).", "The learned potential PET-OMat, screening and relaxations of candidate slabs, 3 runs (at most 128 atoms): from 91 s (1 face) to 9.4 min (15 faces) on 16 vCPUs (AMD EPYC), summing to 14 min.", "r²SCAN+rVV10 relaxation in a fixed cell, 9 runs (cell with vacuum): from 50 s (32 atoms, 10 k-points, 5 steps) to 12 min (128 atoms, 4 k-points, 6 steps) on 16 vCPUs (Intel Xeon), summing to 29 min.", "r²SCAN+rVV10 single point, 14 runs: from 21 s (32 atoms, 8 k-points, cell with vacuum) to 3.0 min (128 atoms, 6 k-points, cell with vacuum) on 16 vCPUs (Intel Xeon), summing to 17 min.", "r²SCAN+rVV10 single point with band energies, 4 runs: from 16 s (16 atoms, 48 k-points, bands at 1 k-point) to 26 min (128 atoms, 6 k-points, bands at 14 k-points, cell with vacuum) on 16 vCPUs (Intel Xeon), summing to 31 min.", "r²SCAN+rVV10 single point with band energies (16 atoms, 36 k-points, bands at 1 k-point): 95 s on 4 vCPUs (Intel Xeon).", "HSE06 single point with band energies (16 atoms, 36 k-points, bands at 11 k-points): 67 s on 32 vCPUs (Intel Xeon).", "HSE06 single point with band energies, 3 runs (16 atoms, 36 k-points): from 45 s (bands at 10 k-points) to 57 s (bands at 11 k-points) on 32 vCPUs (AMD EPYC), summing to 2.5 min.", "HSE06 single point, 2 runs (32 atoms, 8 k-points, cell with vacuum): 3.3 to 4.8 min each on 16 vCPUs (Intel Xeon).", "Together these used 28 vCPU-hours.", "These runs were for 4 cuts of its faces together."]}}